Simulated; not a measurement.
{"material": "P6₃/mmc Pt₂B(0001) on Pnma TiSi(110)", "family": "joints between two conductors", "design": {"substrate": "TiSi", "film": "Pt2B", "fit": 1}, "method": "One abrupt interface between two stoichiometric slabs in vacuum, at 0 K, with the film strained to the substrate. Indices are on the axes of each space group's standard setting. Each crystal was relaxed beforehand in r²SCAN+rVV10 in VASP. The learned potential PET-MAD ranked its faces and endings, and with D3 chose the arrangement, and but for magnetic metals and some other magnets set the film's thinning and inner displacements and each slab's far face, which DFT holds as they are. r²SCAN+rVV10 in our DFT code (PAW, 480 eV, dipole correction) relaxed up to 6 Å on each side of the interface, and the same atoms of each slab alone, for up to three pairs of endings. The values are those of the pair with the highest work of separation less the cost of its two cuts, which is the potential's less what the bare slabs gain in DFT.", "check_against_measurements": {"summary": "The works were compared with published values for 30 pairs. The 6 pairs of solid elements, whose values rest on estimated surface energies, were 0.27 J/m² off (root mean square), but the 24 of a metal on a carbide, nitride or boride, mostly measured as liquid drops and then raised by 28% (the median by which the solid metals' calculated surface energies exceed their liquids' measured surface tensions), were 1.3 J/m² too high on average, and their differences hardly beat predicting none (1.15 against 1.26 J/m²). The work functions of 41 faces, nearly all of elements, were 0.31 eV off, and 0.11 eV too low on average. Works between other compounds, and the distance, are unchecked. About a fifth of the library was added after this comparison: most of its magnets, ordered alloys and semimetals, every crystal of over 24 atoms, and those with Pr, Nd or a noble gas.", "properties": {"work of separation": {"bar": "missed, with an error in a change of 1.18 J/m², against a bar of 0.45 and 1.44 for predicting no change", "least_change_taken_as_resolved": "1.45 J/m²"}, "contact potential": {"bar": "missed, with an error in a change of 0.41 eV, against a bar of 0.30 and 0.82 for predicting no change", "least_change_taken_as_resolved": "0.45 eV"}}}, "warnings": ["Nothing tests how far the two crystals would react in time, or whether this interface could be grown. Other faces, endings or oxygen contents can give very different values."], "substrate": {"formula": "TiSi", "space_group": "Pnma", "lattice_lengths_A": [6.5, 3.627, 4.988], "face": "(110)", "cells_in_the_ending": 1, "outer_planes_before_relaxing": "Ti, Si₂ at 0.6 Å, Ti at 1.1 Å, Ti at 1.6 Å", "on_the_relaxed_bare_face": "each element's outermost atom lies at a depth of 0.0 Å for Ti and 0.1 Å for Si", "bare_work_function_eV": 4.1}, "film": {"formula": "Pt2B", "space_group": "P6_3/mmc", "lattice_lengths_A": [2.923, 2.923, 10.326], "face": "(0001)", "cells_in_the_ending": 1, "outer_planes_before_relaxing": "Pt, B at 1.4 Å, Pt at 2.8 Å", "on_the_relaxed_bare_face": "each element's outermost atom lies at a depth of 0.0 Å for Pt and 1.3 Å for B", "note": "The lattice lengths are the unstrained crystal's, and the bare levels the strained film's.", "bare_work_function_eV": 5.38}, "fit": "10 cells of Pt₂B(0001) on 2 of TiSi(110), with [1-100] along [001], in 74.3 Å² and 154 atoms; the film is strained by +1.8% and −1.5% in the plane and +0.0% along its normal", "values": {"work_of_separation_J_per_m2": 3.58, "shortest_distance_across_A": 2.41, "contact_potential_eV": 1.27}, "standard_errors": {}, "definitions": {"work_of_separation_J_per_m2": "The energy to part the interface into two relaxed slabs, with the film still strained.", "shortest_distance_across_A": "The shortest distance between an atom of the substrate and one of the film.", "contact_potential_eV": "The film's work function less the substrate's, on the bare faces that join."}, "search": ["the learned potential PET-MAD, with D3's dispersion, relaxed 32 placings of 2 pairs of endings, and has a work of separation of 3.57 J/m² for this one", "TiSi ends, before relaxing and in one cell of its face, in Ti, Si₂ at 0.6 Å, Ti at 1.1 Å, Ti at 1.6 Å", "Pt₂B ends, before relaxing and in one cell of its face, in Pt, B at 1.4 Å, Pt at 2.8 Å"], "other_endings": ["in the same DFT with TiSi ending in Si, Ti at 0.4 Å, Ti at 0.9 Å, Si₂ at 1.4 Å (the cut goes through a plane of Si₂, and leaves it partly filled, with Si), which ranks 0.22 J/m² behind: contact potential +1.00 eV and work of separation 3.42 J/m², with a bare work function of 4.37 eV for TiSi and Pt–Si nearest across (its joined cell's furthest atom, of Si, moved 1.43 Å; less sure, for a rearranged joined cell)"], "bonding": "shortest distance across 2.41 Å (Pt–Si, the film's atom first); contacts within 1.17 times their covalent radii and 0.7 Å of both atoms' shortest: Pt–Si 13.5 per nm² at 2.41–2.69 Å, Pt–Ti 18.9 per nm² at 2.54–3.18 Å", "structure": {"cell_A": [[4.988, 0.0, 0.0], [0.0, 14.887, 0.0], [0.0, 0.0, 40.32]], "symbols": "Ti Si Si Ti Ti Si Si Ti Ti Si Si Ti Ti Si Si Ti Ti Si Si Ti Ti Si Si Ti Ti Si Si Ti Ti Si Si Ti Ti Si Si Ti Ti Si Si Ti Ti Si Si Ti Ti Si Si Ti Ti Si Si Ti Ti Si Si Ti Ti Si Si Ti Ti Si Si Ti Pt B Pt Pt B Pt Pt B Pt Pt B Pt Pt B Pt Pt B Pt Pt B Pt Pt B Pt Pt B Pt Pt B Pt Pt B Pt Pt B Pt Pt B Pt Pt B Pt Pt B Pt Pt B Pt Pt B Pt Pt B Pt Pt B Pt Pt B Pt Pt B Pt Pt B Pt Pt B Pt Pt B Pt Pt B Pt Pt B Pt Pt B Pt Pt B Pt Pt B Pt Pt B Pt", "substrate_atoms": 64, "positions_from_the_learned_potential_A": [[1.95, 5.65, 6.95], [4.44, 4.84, 7.02], [1.78, 0.67, 7.24], [4.37, 7.33, 7.9], [0.64, 2.79, 8.32], [3.18, 2.09, 8.49], [0.68, 5.23, 9.01], [3.12, 4.49, 9.38], [1.85, 7.37, 9.82], [4.24, 6.61, 10.29], [1.8, 2.36, 10.52], [4.35, 1.62, 10.92], [0.64, 4.47, 11.43], [3.21, 3.74, 11.83], [0.72, 6.94, 12.1], [3.13, 6.19, 12.52], [1.85, 1.63, 12.99], [4.27, 0.87, 13.41], [1.8, 4.09, 13.68], [4.38, 3.34, 14.04], [0.64, 6.19, 14.59], [3.21, 5.45, 15.04], [0.77, 1.17, 15.24], [3.16, 0.43, 15.74], [1.92, 3.32, 16.09], [4.39, 2.63, 16.44], [1.74, 5.75, 16.96], [4.28, 5.04, 17.41], [0.65, 0.47, 17.73], [3.1, 7.2, 18.29], [0.75, 3.08, 18.39], [3.14, 2.08, 18.38], [1.95, 13.09, 6.95], [4.44, 12.28, 7.02], [1.78, 8.12, 7.24], [4.37, 14.77, 7.9], [0.64, 10.23, 8.32], [3.18, 9.53, 8.49], [0.68, 12.67, 9.01], [3.12, 11.93, 9.38], [1.85, 14.81, 9.82], [4.24, 14.06, 10.29], [1.8, 9.8, 10.52], [4.35, 9.07, 10.92], [0.64, 11.92, 11.43], [3.21, 11.18, 11.83], [0.72, 14.38, 12.1], [3.13, 13.63, 12.52], [1.85, 9.07, 12.99], [4.26, 8.3, 13.41], [1.77, 11.52, 13.65], [4.35, 10.78, 14.03], [0.62, 13.63, 14.55], [3.16, 12.91, 14.94], [0.74, 8.61, 15.25], [3.13, 7.89, 15.73], [1.84, 10.77, 16.06], [4.3, 10.06, 16.4], [1.76, 13.15, 16.91], [4.3, 12.47, 17.1], [0.54, 8.01, 17.75], [3.2, 14.41, 18.3], [0.52, 10.65, 18.4], [2.98, 9.81, 18.38], [4.31, 3.38, 33.37], [3.52, 4.87, 32.04], [4.32, 3.39, 30.59], [3.53, 4.88, 28.22], [4.33, 3.39, 26.83], [3.53, 4.88, 25.45], [4.28, 3.38, 23.06], [3.48, 4.92, 21.7], [4.26, 3.44, 20.3], [4.31, 6.35, 33.37], [3.52, 7.85, 32.04], [4.32, 6.37, 30.59], [3.53, 7.85, 28.22], [4.33, 6.37, 26.83], [3.53, 7.86, 25.45], [4.37, 6.33, 23.0], [3.56, 7.82, 21.8], [4.43, 6.28, 20.14], [1.82, 4.86, 33.37], [1.02, 6.36, 32.04], [1.83, 4.88, 30.59], [1.04, 6.37, 28.22], [1.84, 4.88, 26.83], [1.04, 6.37, 25.45], [1.85, 4.88, 23.14], [1.07, 6.31, 21.68], [1.83, 4.8, 20.3], [4.31, 9.33, 33.37], [3.52, 10.83, 32.04], [4.32, 9.34, 30.59], [3.53, 10.83, 28.22], [4.33, 9.34, 26.83], [3.53, 10.83, 25.45], [4.32, 9.37, 23.11], [3.56, 10.78, 21.64], [4.45, 9.14, 20.38], [1.82, 7.84, 33.37], [1.02, 9.34, 32.04], [1.83, 7.85, 30.59], [1.04, 9.34, 28.22], [1.84, 7.85, 26.83], [1.04, 9.34, 25.45], [1.85, 7.8, 23.08], [1.1, 9.35, 21.94], [1.92, 7.82, 20.3], [4.31, 12.31, 33.37], [3.52, 13.8, 32.04], [4.32, 12.32, 30.59], [3.53, 13.81, 28.22], [4.33, 12.32, 26.83], [3.53, 13.81, 25.45], [4.28, 12.31, 22.92], [3.42, 13.76, 21.65], [4.2, 12.3, 20.03], [1.82, 10.82, 33.37], [1.02, 12.31, 32.04], [1.83, 10.83, 30.59], [1.04, 12.32, 28.22], [1.84, 10.83, 26.83], [1.04, 12.32, 25.45], [1.83, 10.9, 23.17], [0.94, 12.38, 21.65], [1.77, 10.79, 20.5], [4.31, 0.4, 33.37], [3.52, 1.89, 32.04], [4.32, 0.41, 30.59], [3.53, 1.9, 28.22], [4.33, 0.41, 26.83], [3.53, 1.9, 25.45], [4.2, 0.37, 23.07], [3.41, 1.93, 21.77], [4.22, 0.44, 20.33], [1.82, 13.8, 33.37], [1.02, 0.4, 32.04], [1.83, 13.81, 30.59], [1.04, 0.41, 28.22], [1.84, 13.81, 26.83], [1.04, 0.41, 25.45], [1.76, 13.77, 23.09], [0.93, 0.35, 21.82], [1.71, 13.87, 20.28], [1.82, 1.89, 33.37], [1.02, 3.38, 32.04], [1.83, 1.9, 30.59], [1.04, 3.39, 28.22], [1.84, 1.9, 26.83], [1.04, 3.39, 25.45], [1.73, 1.87, 23.15], [1.03, 3.44, 21.84], [1.63, 1.88, 20.45]], "relaxed_positions_A": [[1.95, 5.65, 6.95], [4.44, 4.84, 7.02], [1.78, 0.67, 7.24], [4.37, 7.33, 7.9], [0.64, 2.79, 8.32], [3.18, 2.09, 8.49], [0.68, 5.23, 9.01], [3.12, 4.49, 9.38], [1.85, 7.37, 9.82], [4.24, 6.61, 10.29], [1.8, 2.36, 10.52], [4.35, 1.62, 10.92], [0.64, 4.47, 11.43], [3.21, 3.74, 11.83], [0.72, 6.94, 12.1], [3.13, 6.19, 12.52], [1.85, 1.63, 12.99], [4.27, 0.88, 13.42], [1.79, 4.1, 13.68], [4.38, 3.36, 14.07], [0.63, 6.21, 14.59], [3.2, 5.48, 15.03], [0.77, 1.2, 15.27], [3.17, 0.48, 15.79], [1.92, 3.36, 16.12], [4.4, 2.68, 16.47], [1.74, 5.8, 16.96], [4.29, 5.09, 17.35], [0.64, 0.54, 17.79], [3.09, 7.19, 18.3], [0.81, 3.24, 18.45], [3.14, 2.13, 18.41], [1.95, 13.09, 6.95], [4.44, 12.28, 7.02], [1.78, 8.12, 7.24], [4.37, 14.77, 7.9], [0.64, 10.23, 8.32], [3.18, 9.53, 8.49], [0.68, 12.67, 9.01], [3.12, 11.93, 9.38], [1.85, 14.81, 9.82], [4.24, 14.06, 10.29], [1.8, 9.8, 10.52], [4.35, 9.07, 10.92], [0.64, 11.92, 11.43], [3.21, 11.18, 11.83], [0.72, 14.38, 12.1], [3.13, 13.63, 12.52], [1.85, 9.07, 12.99], [4.27, 8.31, 13.41], [1.77, 11.54, 13.66], [4.35, 10.8, 14.05], [0.61, 13.65, 14.57], [3.15, 12.93, 14.97], [0.73, 8.65, 15.27], [3.12, 7.93, 15.75], [1.83, 10.82, 16.09], [4.29, 10.1, 16.43], [1.76, 13.2, 16.94], [4.3, 12.5, 17.14], [0.54, 8.04, 17.79], [3.21, 14.44, 18.33], [0.53, 10.68, 18.45], [2.98, 9.79, 18.41], [4.38, 3.37, 33.42], [3.58, 4.86, 32.08], [4.39, 3.38, 30.63], [3.6, 4.87, 28.27], [4.4, 3.38, 26.88], [3.59, 4.87, 25.49], [4.26, 3.38, 23.08], [3.49, 4.91, 21.74], [4.28, 3.43, 20.34], [4.38, 6.34, 33.42], [3.58, 7.84, 32.08], [4.39, 6.36, 30.63], [3.6, 7.84, 28.27], [4.4, 6.36, 26.88], [3.59, 7.85, 25.49], [4.4, 6.31, 23.04], [3.59, 7.81, 21.84], [4.42, 6.31, 20.18], [1.89, 4.86, 33.42], [1.09, 6.35, 32.08], [1.89, 4.87, 30.63], [1.1, 6.36, 28.27], [1.9, 4.87, 26.88], [1.1, 6.36, 25.49], [1.87, 4.87, 23.18], [1.09, 6.32, 21.73], [1.82, 4.77, 20.38], [4.38, 9.32, 33.42], [3.58, 10.82, 32.08], [4.39, 9.33, 30.63], [3.6, 10.82, 28.27], [4.4, 9.33, 26.88], [3.59, 10.82, 25.49], [4.35, 9.36, 23.12], [3.57, 10.79, 21.74], [4.47, 9.16, 20.4], [1.89, 7.83, 33.42], [1.09, 9.33, 32.08], [1.89, 7.84, 30.63], [1.1, 9.33, 28.27], [1.9, 7.84, 26.88], [1.1, 9.33, 25.49], [1.89, 7.78, 23.09], [1.12, 9.35, 21.97], [1.94, 7.81, 20.32], [4.38, 12.3, 33.42], [3.58, 13.79, 32.08], [4.39, 12.31, 30.63], [3.6, 13.8, 28.27], [4.4, 12.31, 26.88], [3.59, 13.8, 25.49], [4.32, 12.32, 23.0], [3.45, 13.75, 21.72], [4.27, 12.29, 20.15], [1.89, 10.81, 33.42], [1.09, 12.3, 32.08], [1.89, 10.82, 30.63], [1.1, 12.31, 28.27], [1.9, 10.82, 26.88], [1.1, 12.31, 25.49], [1.87, 10.89, 23.19], [0.99, 12.35, 21.72], [1.81, 10.78, 20.53], [4.38, 0.39, 33.42], [3.58, 1.88, 32.08], [4.39, 0.4, 30.63], [3.6, 1.89, 28.27], [4.4, 0.4, 26.88], [3.59, 1.89, 25.49], [4.18, 0.37, 23.09], [3.4, 1.91, 21.83], [4.23, 0.44, 20.36], [1.89, 13.79, 33.42], [1.09, 0.4, 32.08], [1.89, 13.8, 30.63], [1.1, 0.4, 28.27], [1.9, 13.8, 26.88], [1.1, 0.4, 25.49], [1.78, 13.78, 23.12], [0.92, 0.33, 21.86], [1.78, 13.86, 20.31], [1.89, 1.88, 33.42], [1.09, 3.37, 32.08], [1.89, 1.89, 30.63], [1.1, 3.38, 28.27], [1.9, 1.89, 26.88], [1.1, 3.38, 25.49], [1.7, 1.86, 23.15], [1.01, 3.42, 21.89], [1.64, 1.85, 20.44]], "largest_force_eV_per_A": 0.062}, "run_times": ["structure search with the learned potential PET-MAD and D3 (154 atoms): 210 s on 16 vCPUs (AMD EPYC).", "r²SCAN+rVV10 relaxation of a slab in our DFT code, 5 runs (64 to 154 atoms): 77 to 639 s each on 16 vCPUs (Intel Xeon).", "r²SCAN+rVV10 single point of a slab in our DFT code, 5 runs (64 to 154 atoms): 40 to 299 s each on 16 vCPUs (Intel Xeon)."]}